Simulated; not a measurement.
{"fragment": "Al(CH3)3", "formula": "AlC3H9", "covered_by": "acac*, 2 in the cell, or 1.2 a nm²", "abbreviations": {"acac": "acetylacetonate, C5H7O2"}, "face": "NiAl(110)", "about": "Part of a network of reactions for the thermal atomic layer deposition of NiAl on itself. The slab was cut from the crystal at rev-vdW-DF2's lattice (a = 2.881 Å), and is 6.2 Å thick, with its lowest 50% of atoms held and Al and Ni outermost. In rev-vdW-DF2 it had the lowest surface energy of 8 endings of 5 low-index faces that aren't polar, each in its smallest cell, at chemical potentials midway between those of the film's equilibria with its two neighbouring solids. In rev-vdW-DF2's tests of this slab with Cl, CO and an adatom, a finer k-mesh than the energies' moved an energy of adsorption by up to 0.02 eV (1.2%), a wider cell (where the site was the same) by 0.01 eV (1.1%), and more held layers by 0.04 eV (2.9%), where the percentages are of those energies' mean size.", "method": "Plane-wave PAW DFT in our DFT code. rev-vdW-DF2 made the structures and vibrations, from starts that learned potentials proposed, and r²SCAN+rVV10, optB88-vdW and RPBE are single points on those structures. optB88-vdW is close kin to rev-vdW-DF2, so their agreement shows little. RPBE has no dispersion, so it binds large fragments too weakly, to the slab and to each other. A star marks what is adsorbed. Energies are electronic, with no zero-point energy unless they say so. PET-MAD ran with D3 dispersion. The slab is Al56Ni56, with its lowest 56 atoms held, in a cell of 1.64 nm² by 27.5 Å, with a dipole correction. Its k-mesh is 2×2 shifted for structures and 3×3 for energies, which are extrapolated from a Gaussian smearing of 0.2 eV. Each energy had a search for lower electronic states. rev-vdW-DF2's also tested for a magnet, and the other methods have spin only where it found one. In a bond or a structure the slab's atoms are marked (s) and the layer's (l), and z is from the slab's highest atom under the layer alone. Atoms count as bonded within 1.22 times the sum of their covalent radii plus 0.1 Å, and hollows of different stacking aren't told apart. Wavenumbers are with the slab held still, so by the reduced mass the stretch of a bond to one of its atoms is too low, by up to about half where that atom is much the lighter. The layer is held still too, so the stretch of a heavy atom's bond to one of its light atoms can be several times too low. The layer's copies are spectators, and whatever the equation names is added to them. Every structure has that same count, which stay whole on the slab but are arranged anew, and its energy is taken against the layer alone, as its own search arranged it, which needn't be the lowest way. What is added can squeeze the spectators into the rest of a small cell, which can cost more than on a wide face at this coverage. Only a metal atom that is added, bare or in a complex, may bond to spectators, and not if one of its ligands is their like. Any other bond to one counts as another species, and so as another step. Whether such a layer would form, or last at a process's temperature, isn't tested here.", "the_layer_alone_in_rev-vdW-DF2": {"copies_by_their_bonds": {"O to 1 Al (×2)": 2}}, "known_errors": ["Against 9 binding energies of H, O and small molecules on Ru, Rh and Ir, derived from measurements, the mean absolute error was 0.33 eV (29% of the mean size) in rev-vdW-DF2, 0.49 (43%) in r²SCAN+rVV10, 0.33 (29%) in optB88-vdW and 0.29 (25%) in RPBE. In rev-vdW-DF2, all of them were too strong. RPBE's error is mostly that of NH₃ and two alkanes, which it binds too weakly or not at all. In rev-vdW-DF2, 7 differences between them of over 0.2 eV (0.61 on average) were 25% off, and 100% had the right sign. So rev-vdW-DF2 missed our pass mark (0.2 eV and 25%, with differences under 50% off and 85% right in sign). Trends between faces are barely tested. No measured case had a halogen, a precursor or a large ligand, or was on Mo or a compound.", "In all 26 whole reactions that were checked against tabulated enthalpies (of metal halides, carbonyls and RuO₄), all four methods put the way from the gaseous precursor to the film too far uphill, by a mean 1.6 to 1.9 eV a molecule (47% to 57% of the mean size). Their spread doesn't show this error, and how it's shared among the steps is unknown.", "That check is of clean faces. Among spectators only two values were checked, water's binding among O on Ru and CO's barrier to burning among O on Rh (with 0.44 of a layer, against the measured 0.5), and the mean absolute error was 0.18 eV (20% of the mean size) in rev-vdW-DF2, 0.33 (37%) in r²SCAN+rVV10, 0.18 (21%) in optB88-vdW and 0.27 (30%) in RPBE. These are too few for a pass.", "A lower arrangement may exist. A fragment that is no step's reactant has seldom had such a start.", "Of 161 random states and tops on covered faces, a search twice as long from another seed found one lower by over 0.1 eV for 29 (18%), by 1.12 eV at most, and only a higher one for 25. It found one for 1 of the 2 that had none.", "In 14 random cases with no spin in the narrower cells, VASP's r²SCAN+rVV10 gave the saddles' heights over their two ends within 0.008 eV of this program's on average (1.0% of their mean size), and 0.04 eV at worst."], "search": "The learned potential PET-MAD relaxed 56 starts, and then 32 changes to the lowest. The starts brought the free molecule down onto the layer or into a hole in it, or took its poses from the clean face, so a lower form may lie behind a barrier. Another learned potential relaxed the lowest again. DFT relaxed 5 of the proposed structures.", "reaction": "Al(CH3)3(g) → Al(CH3)3*", "its_energy_eV": {"covered": {"rev-vdW-DF2": -1.01, "r²SCAN+rVV10": -1.17, "optB88-vdW": -1.09, "RPBE": 0.2, "range": "1.37 eV, 158% of their mean size (0.16 eV without RPBE)", "signs": "differ, but only by RPBE's"}, "clean": {"rev-vdW-DF2": -0.91, "r²SCAN+rVV10": -1.08, "optB88-vdW": -0.93, "RPBE": 0.05}}, "rise_from_the_clean_face_eV": {"rev-vdW-DF2": -0.1, "r²SCAN+rVV10": -0.08, "optB88-vdW": -0.16, "RPBE": 0.15, "range": "0.31 eV, 253% of their mean size (0.08 eV without RPBE)", "signs": "differ, but only by RPBE's"}, "entrance": "PET-MAD pressed the molecule through the layer onto the slab and lifted it off in several ways, and DFT relaxed only the highest point of the lowest one or two, with the height of its centre held and springs that keep its bonds from stretching far, which can raise it. A point whose layer then moved by over 0.8 Å is passed over, so the easiest way in may be lower. It lay 6.1 Å from the slab, and at -0.17 eV against the free molecule in rev-vdW-DF2. So no clear barrier over the gas was seen, but the potential may hide one further in. The layer moved by up to 0.3 Å in that relaxation, so a point further in may lie higher.", "in_rev-vdW-DF2": {"bonded": "Al to 1 Al and 1 Ni; C to 1 Al", "bonded_on_the_clean_face": "Al to 2 Al and 2 Ni; C to 1 Al", "bonds_to_the_slab_Å": {"Al1–Ni(s)": [2.47], "Al1–Al(s)": [2.77], "C10–Al(s)": [2.16]}, "own_bonds_Å": {"Al1–C2": 2.0, "Al1–C6": 1.99, "Al1–C10": 2.3}, "bader_charge_e": -0.17, "bader_charges_e": {"Al1": 2.13, "C2": -0.69, "C6": -0.67, "C10": -0.82}, "work_function_eV": {"the_layer_alone": 3.7, "with_it": 3.83}, "wavenumbers_cm-1": "58 91 100 115 135 150 153 183 200 221 240 254 362 534 564 578 595 623 655 678 687 1153 1162 1188 1359 1390 1390 1394 1402 1408 2882 2892 2898 2939 2965 2966 2985 3008 3009", "to_the_nearest_spectators_Å": ["H4–H(l) 2.66", "Al1–O(l) 3.27"], "structure_Å": "Al1 0.00 0.00 2.02; C2 0.46 1.70 2.96; H3 0.42 1.55 4.06; H4 1.49 2.01 2.70; H5 -0.19 2.56 2.73; C6 -1.04 -1.33 3.08; H7 -0.81 -1.23 4.15; H8 -0.79 -2.37 2.79; H9 -2.13 -1.21 2.94; C10 1.98 -1.14 2.24; H11 1.77 -0.55 3.16; H12 1.79 -2.19 2.47; H13 3.07 -1.02 2.12; Al(s) 1.75 -0.95 0.10; Ni(s) -0.58 -0.06 -0.38; H(l) 3.97 2.93 2.92; O(l) -3.12 0.97 1.85"}, "notes": ["Some of the clean face's values are from a cell of another width."], "run_times": ["a search for a fragment's layers with the learned potential PET-MAD (224 atoms): 5,037 s on 16 vCPUs (AMD EPYC).", "anneals by molecular dynamics, and relaxations with a learned potential, and not DFT (140 atoms): 104 s on one shared H100.", "relaxations with a learned potential, and not DFT, 2 runs (140 to 153 atoms): 3 s each on one shared H100.", "rev-vdW-DF2 relaxation of a slab in our DFT code, 9 runs (140 to 153 atoms): 231 to 1,178 s each on 16 vCPUs (AMD EPYC, Intel Xeon).", "rev-vdW-DF2 single point on a slab in our DFT code, with a search for lower electronic states, 7 runs (140 to 153 atoms): 73 to 1,538 s each on 16 vCPUs (AMD EPYC, Intel Xeon).", "a search for a fragment's poses with the learned potential PET-MAD (125 atoms): 1,481 s on 16 vCPUs (Intel Xeon).", "a search for a fragment's poses among spectators with the learned potential PET-MAD (153 atoms): 2,518 s on 16 vCPUs (Intel Xeon).", "r²SCAN+rVV10 single point on a slab in our DFT code, with a search for lower electronic states, 4 runs (140 to 153 atoms): 281 to 429 s each on 16 vCPUs (AMD EPYC, Intel Xeon).", "optB88-vdW single point on a slab in our DFT code, with a search for lower electronic states, 4 runs (140 to 153 atoms): 90 to 179 s each on 16 vCPUs (AMD EPYC, Intel Xeon).", "RPBE single point on a slab in our DFT code, with a search for lower electronic states, 4 runs (140 to 153 atoms): 65 to 230 s each on 16 vCPUs (AMD EPYC, Intel Xeon).", "rev-vdW-DF2 force constants of an adsorbate by finite differences in our DFT code, 3 runs (153 atoms): 886 to 3,572 s each on 16 vCPUs (AMD EPYC, Intel Xeon).", "rev-vdW-DF2 relaxation with a molecule's height held in our DFT code, with the learned potential PET-MAD choosing the steps, 2 runs (153 atoms): 524 to 2,117 s each on 16 vCPUs (Intel Xeon)."]}